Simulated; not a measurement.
{"formula": "HfTi3In4", "space_group": "Pmma", "property": "magnetic ground state among collinear orders", "method": {"name": "r²SCAN", "program": "dft", "known_error": "On metals with no moment on V to Ni or in an f shell in our tests, it told rightly whether a magnet has a net moment or is an antiferromagnet in 4 of 7, gave moments to 7 of 18 that have no magnetic order, and made weak magnets' moments several times too large. Its competing phases and elements may have used any of our builds. Put on one zero, their energies agreed within 0.13 meV per atom in nine of ten, but about one magnetic run in fifty ended in another state."}, "notes": ["The moments are spins alone, and a site's is that within a sphere whose radius is about 0.4 of its atom's shortest bond.", "A label such as Ti1 counts that element's sites, in the structure's order.", "The values with spin–orbit coupling rest on a further run, with no atom moved and the spins started along c. All the others leave it out.", "r²SCAN can give a metal moments that are too large, or that the real one lacks, and can choose the wrong order."], "caution": "Some of these results are doubtful; see the notes after them.", "values": {"magnetic_order": "antiferromagnetic", "kind_of_order_is_decided_in_this_method": true, "net_moment_μB_per_formula_unit": 0.0, "site_moments_μB": {"Ti1": [0.9, -0.9], "Ti2": [0.92, -0.92], "Ti3": [0.93, -0.93]}, "with_spin_orbit": {"sizes_of_spin_moments_μB": {"Ti": 0.92}}, "without_it_on_the_same_k_points": {"sizes_of_spin_moments_μB": {"Ti": 0.92}}, "list_of_orders": [{"order": "the ground state's order (spins opposed in none of the Ti1–Ti3 pairs at 2.96 Å, half of the Ti2–Ti3 pairs at 3.03 Å, half of the Ti1–Ti2 pairs at 4.25 Å, all of the Ti1–Ti3 pairs at 4.42 Å, all of the Ti2–Ti2 pairs at 5.30 Å, none at 5.32 Å and all of the Ti1–Ti1 pairs at 6.06 Å)", "energy_meV_per_magnetic_atom": -18.5}, {"order": "spins opposed in none of the Ti1–Ti3 pairs at 2.96 Å, half of the Ti2–Ti3 pairs at 3.03 Å, half of the Ti1–Ti2 pairs at 4.25 Å, none of the Ti1–Ti3 pairs at 4.42 Å, none of the Ti2–Ti2 pairs at 5.30 Å, all at 5.32 Å and all of the Ti1–Ti1 pairs at 6.06 Å", "energy_meV_per_magnetic_atom": -17.2}, {"order": "spins opposed in none of the Ti2–Ti3 pairs at 3.03 Å, all of the Ti2–Ti2 pairs at 5.30 Å and none at 5.32 Å (1.1 μB on only 2/3 of the Ti)", "energy_meV_per_magnetic_atom": -13.6}, {"order": "spins opposed in all of the Ti1–Ti3 pairs at 2.96 Å, half of the Ti2–Ti3 pairs at 3.03 Å, half of the Ti1–Ti2 pairs at 4.25 Å, all of the Ti1–Ti3 pairs at 4.42 Å, none of the Ti2–Ti2 pairs at 5.30 Å, all at 5.32 Å and none of the Ti1–Ti1 pairs at 6.06 Å", "energy_meV_per_magnetic_atom": -8.2}, {"order": "spins opposed in none of the Ti1–Ti3 pairs at 2.96 Å, all of the Ti2–Ti3 pairs at 3.03 Å, all of the Ti1–Ti2 pairs at 4.25 Å, none of the Ti1–Ti3 pairs at 4.42 Å, none of the Ti2–Ti2 pairs at 5.30 Å, none at 5.32 Å and none of the Ti1–Ti1 pairs at 6.06 Å", "energy_meV_per_magnetic_atom": 0}]}, "structure": {"cell": {"a": 9.869, "b": 6.087, "c": 5.294}, "sites": [["Hf", "2a", 0, 0, 0], ["Ti", "2b", 0, 0.5, 0], ["Ti", "2e", 0.25, 0, 0.3182], ["Ti", "2f", 0.25, 0.5, 0.3063], ["In", "4h", 0, 0.2546, 0.5], ["In", "4k", 0.25, 0.2536, 0.8294]], "relaxed_in": "r²SCAN", "starting_structure": "a calculated one from the Alexandria database"}, "ground_state": {"method": "r²SCAN", "program": "dft", "energy_above_hull_meV_per_atom": 22}, "notes_on_the_results": {"notes": ["By their coarse meshes of k-points, the list's energies can be several meV off.", "Spins are parallel out to 2.95 Å, and opposed in half of the Ti2–Ti3 pairs at 3.04 Å and in half of the Ti1–Ti2 pairs at 4.26 Å.", "This is the lowest state found from 36 collinear starts. The list's distances and energies, per Ti, are from rougher runs with fewer k-points, on the structure relaxed from parallel spins. With the two compared states relaxed and with the full k-points, this state lies 19.3 meV per Ti below the state that parallel spins led to. Some spins of a parallel start turned over by themselves, so there is no relaxed parallel state to compare with. The list leaves out further states, from −12.6 up.", "In its magnetic order, a distortion shifts atoms by up to 0.02 Å, which is averaged out in the structure that is given."]}}